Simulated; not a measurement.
{"formula": "LaCoRu", "space_group": "Imma", "property": "electric field gradients and quadrupole couplings", "method": {"name": "r²SCAN", "program": "dft", "known_error": "In our tests on 74 crystals, none a known magnet or with a U, 83 quadrupole couplings lay typically 10% from the measured ones, but small ones can be far off, and in four salts with nearly degenerate d orbitals Fe's Mössbauer splittings were mostly 1.6 to 3 times too large."}, "notes": ["The gradients are for atoms at rest. Vzz is the tensor's principal value of largest size. A coupling is the size of eQVzz/h, for the isotope's tabulated quadrupole moment Q (Stone, IAEA, INDC(NDS)-0833, 2021).", "The gradients are those of the magnetic state, whose order, uneven filling of the orbitals or slight distortion can give a site a gradient or an asymmetry that the structure's symmetry forbids. Where it makes a site's atoms differ, the largest is given. An NQR line leaves out the hyperfine field of that order, which would split it.", "The remaining notes are on the crystal's structure and ground state.", "r²SCAN puts the magnetic metals Cr, Fe and Co too low in energy beside many of their compounds, so one that has been made can seem unstable, most of all where that element is among its competing phases.", "r²SCAN can give a metal moments that are too large, or that the real one lacks, and can choose the wrong order."], "caution": "Some of these results are doubtful; see the notes after them.", "values": {"sites": {"La": {"Vzz_1e21_V_per_m2": -7.38, "asymmetry": 0.78, "isotope": "139La", "quadrupole_coupling_size_MHz": 36.8, "highest_NQR_line_MHz": 7.36}, "Co": {"Vzz_1e21_V_per_m2": -3.7, "asymmetry": 0.07, "Vzz_axis": "at 40° to its shortest bond (to Ru)", "isotope": "59Co", "quadrupole_coupling_size_MHz": 37.6, "highest_NQR_line_MHz": 8.05}, "Ru": {"Vzz_1e21_V_per_m2": -9.38, "asymmetry": 0.81, "isotope": "101Ru", "quadrupole_coupling_size_MHz": 104, "highest_NQR_line_MHz": 28.5}}}, "structure": {"cell": {"a": 5.518, "b": 5.816, "c": 6.825}, "sites": [["La", "4e", 0, 0.25, 0.6141], ["Co", "4a", 0, 0, 0], ["Ru", "4c", 0.25, 0.25, 0.25]], "relaxed_in": "r²SCAN", "starting_structure": "a calculated one from the Alexandria database"}, "ground_state": {"method": "r²SCAN", "program": "dft", "energy_above_hull_meV_per_atom": 74, "magnetic_order": "ferromagnetic"}, "notes_on_the_results": {"notes": ["Among the atoms of Co, Vzz lies along 2 different directions.", "By Löwdin's projections, Co's d orbitals hold 7.68 electrons, and dxy + dx²−y² − (dxz + dyz)/2 − dz² is +0.13, with z along the axis of Vzz. These counts move charge from anions to cations, so they compare only between sites with like neighbours, and to about 0.03 electron. A positive imbalance makes Vzz more positive, but uneven p orbitals, which aren't counted, often outweigh it.", "At La and Ru, a coarser mesh of k-points may change the gradient by up to a quarter, or by 0.04 × 10²¹ V/m² where it is small.", "Where the asymmetry is near 1, Vzz's sign and axis say little.", "The remaining notes are on the crystal's structure and ground state.", "The crystal's relaxation moved far from the starting structure."]}, "run_times": {"this_property": ["r²SCAN single point with electric field gradients, 2 runs (6 atoms, spin-polarised): 52 s (12×12×12 k-mesh) and 2.1 min (4,000 k-points) on 16 vCPUs (AMD EPYC).", "r²SCAN single point (6 atoms, 864 k-points, spin-polarised): 42 s on 16 vCPUs (AMD EPYC).", "Together these used 59 vCPU-minutes."]}}